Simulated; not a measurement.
{"formula": "KUS3", "space_group": "Pm-3m", "property": "effective masses", "method": {"name": "r²SCAN+rVV10 without spin–orbit coupling or phonons, as the bare bands' conductivity masses, averaged over each edge's carriers at 300 K", "program": "The DFT code and BoltzTraP2 26.3.1"}, "notes": ["The distance to the next band is the least at one k-point, among the states within 0.1 eV of the edge.", "Spin–orbit coupling splits a degenerate valence top, and in our tests on nine cubic crystals made the holes' density-of-states mass 1.8 times lighter.", "The moments are held in their order, which a real crystal may have lost at 300 K. Another order, even of nearly the same energy, can halve or double a heavy mass.", "In reality an actinide's 5f bands are much changed by spin–orbit coupling and by correlation, which are left out, so the figures for any edge that is made of them are only a rough guide.", "The remaining notes are on the crystal's structure and ground state.", "A partly filled 5f shell has several states in r²SCAN, and a calculation can end in one that is up to 0.1 eV per atom above the lowest, with another gap and another ranking of the magnetic orders.", "The ground state's moments on uranium are the spins alone, without the orbital moments that spin–orbit coupling brings. The real moments on uranium, and their order, may be quite different, or they may vanish.", "r²SCAN puts the filled 5f levels of uranium too high and the empty ones too low, so the real gap may be much wider than r²SCAN's.", "r²SCAN+rVV10 can choose the wrong magnetic order, or give one to a crystal that really has none."], "caution": "Some of these results are doubtful; see the notes after them.", "values": {"electron_mass_mₑ": 3.4, "electron_density_of_states_mass_mₑ": 6.0, "effective_density_of_conduction_states_at_300_K_per_cm3": 3.7e+20, "distance_to_the_next_conduction_band_of_its_spin_eV": 0.0, "hole_mass_mₑ": 0.61, "hole_density_of_states_mass_mₑ": 3.2, "effective_density_of_valence_states_at_300_K_per_cm3": 1.4e+20, "distance_to_the_next_valence_band_of_its_spin_eV": 0.0}, "structure": {"cell": {"a": 5.17}, "sites": [["K", "1a", 0, 0, 0], ["U", "1b", 0.5, 0.5, 0.5], ["S", "3c", 0, 0.5, 0.5]], "relaxed_in": "r²SCAN+rVV10", "starting_structure": "a calculated one, made by putting other elements into a structure from the Materials Project or the Crystallography Open Database and relaxing it with the learned potential PET-OMat"}, "ground_state": {"method": "r²SCAN+rVV10", "program": "dft", "energy_above_hull_meV_per_atom": 13, "magnetic_order": "antiferromagnetic"}, "notes_on_the_results": {"notes": ["Three bands of one spin meet at the conduction bottom, to within 5 meV.", "Three bands of one spin meet at the valence top, to within 5 meV.", "The magnetic cell is twice as large as the crystal's primitive cell. That folds the bands, so the next band can be the same one, brought from another wavevector."], "on_the_method": {"known_error": "We have no test on magnets or on bands as narrow as its electrons', whose masses depend strongly on the functional, and whose real carriers often hop as small polarons."}}, "run_times": {"this_property": ["r²SCAN+rVV10 single point with band energies, 6 runs (10 atoms, 5×5×5 k-mesh, spin-polarised): from 20 s (bands at 16 k-points) to 81 s (bands at 320 k-points) on 16 vCPUs, summing to 3.4 min.", "r²SCAN+rVV10 single point with band energies (10 atoms, 5×5×5 k-mesh, bands at 1 k-point, spin-polarised): 13 s on 4 vCPUs (AMD EPYC).", "BoltzTraP2, band interpolation and Boltzmann transport (10 atoms, 20 bands, 484 irreducible k-points): 16 s on 4 vCPUs (Intel Xeon).", "Together these used 56 vCPU-minutes."]}}